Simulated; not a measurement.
{"step": "HCHO* → CH2* + O*", "face": "CoAl(110)", "about": "Part of a network of reactions for the thermal atomic layer deposition of CoAl on itself. The slab was cut from the crystal at rev-vdW-DF2's lattice (a = 2.839 Å), and is 6.2 Å thick, with its lowest 50% of atoms held and Al and Co outermost. It's the face that NiAl and RhAl have lowest in rev-vdW-DF2, and its surface energy is 5% above that of CoAl's own lowest, (210), at the middle of the film's range of chemical potentials. In rev-vdW-DF2's tests of this slab with Cl, CO and an adatom, a finer k-mesh than the energies' moved an energy of adsorption by up to 0.02 eV (0.8%), a wider cell (where the site was the same) by 0.006 eV (0.3%), and more held layers by 0.04 eV (1.9%), where the percentages are of those energies' mean size. The clean slab has no moment in rev-vdW-DF2, but r²SCAN+rVV10 has a magnetic state that is 41 meV an atom lower, which isn't used.", "method": "Plane-wave PAW DFT in our DFT code. rev-vdW-DF2 made the structures and vibrations, from starts that learned potentials proposed, and r²SCAN+rVV10, optB88-vdW and RPBE are single points on those structures. optB88-vdW is close kin to rev-vdW-DF2, so their agreement shows little, and RPBE has no dispersion, so it binds large fragments too weakly. A star marks what is adsorbed. Each fragment is alone in its cell on a clean face, where a film that grows is crowded and rough. Energies are electronic, with no zero-point energy unless they say so. The slab is Al32Co32, with its lowest 32 atoms held, in a cell of 0.91 nm² by 22.5 Å, with a dipole correction. Its k-mesh is 2×2 shifted for structures and 3×3 shifted for energies, which are extrapolated from a Gaussian smearing of 0.2 eV. Each energy had a search for lower electronic states. rev-vdW-DF2's also tested for a magnet, and the other methods have spin only where it found one. Wavenumbers are with the slab held still, so by the reduced mass the stretch of a bond to one of its atoms is too low, by up to about half where that atom is much the lighter. Reactants and products are each at their lowest found, and apart, from runs that aren't among those timed here. Free molecules and solids were relaxed in rev-vdW-DF2 too, in cells and meshes of their own, and each method has one cutoff for them and the slab. Atoms count as bonded within 1.22 times the sum of their covalent radii plus 0.1 Å, and hollows of different stacking aren't told apart.", "search": "The learned potential PET-MAD began 18 scans and 40 guesses with the bonds half made, and refined the lowest, which it also tried at 24 other places. Another learned potential climbed from 32 copies of the lowest tops. DFT tried 3 of the lowest paths, and a lower one may exist. Moves between sites and conformers are taken to be faster than the step. One calculator jumped between all these structures, which is the likely cause of any warning on its trajectory's energy.", "known_errors": ["Against 15 barriers of small molecules on Ru, Rh, Ir and NiAl, derived from measurements (three are those of functionals that match molecular beams, one of them RPBE), the mean absolute error was 0.41 eV (46% of the mean size) in rev-vdW-DF2, 0.50 (55%) in r²SCAN+rVV10, 0.35 (39%) in optB88-vdW and 0.16 (18%) in RPBE. On average rev-vdW-DF2 put the 7 from the gas 0.56 eV (77%) too low, the 5 splittings on the surface 0.29 eV (31%) too low and the 3 recombinations 0.28 eV (22%) too high. In rev-vdW-DF2, 29 differences between them of over 0.2 eV (0.87 on average) were 58% off, and 86% had the right sign. So rev-vdW-DF2 missed our pass mark (0.2 eV and 25%, with differences under 50% off and 85% right in sign). RPBE met it. Trends between faces are barely tested. No measured case had a halogen, a precursor or a large ligand, or was on Mo or a silicide.", "A random 162 steps were searched again on PET-MAD alone, about three times as hard and from another seed. In rev-vdW-DF2 its top was over 0.1 eV lower (about 14% of a typical barrier) in 24, and that much higher in 11. Only 10 of the lower ones were converged saddles that lead to the products, and those were at most 0.5 eV lower.", "As a test of the program alone, VASP made r²SCAN+rVV10 single points on the same structures for 1099 steps of smaller fragments without spin. Its barriers differed from our DFT code's by a mean 0.004 eV (0.6% of their mean size), and by at most 0.03."], "outcome": "The top is a saddle that was converged on DFT's forces, with a negative curvature along its mode. DFT relaxations from its two sides gave the structures before and after it. Those could stop at 0.05 eV/Å, so either may be a shelf and no true minimum.", "top_above_the_reactants_eV": {"rev-vdW-DF2": 0.57, "r²SCAN+rVV10": 0.64, "optB88-vdW": 0.54, "RPBE": 0.63, "range": "0.10 eV, 17% of their mean size (0.10 eV without RPBE)"}, "top_above_the_free_molecule_eV": {"rev-vdW-DF2": -1.17, "r²SCAN+rVV10": -1.46, "optB88-vdW": -1.1, "RPBE": -0.26, "range": "1.20 eV, 120% of their mean size (0.36 eV without RPBE)", "signs": "agree"}, "reaction_energy_eV": {"rev-vdW-DF2": -0.58, "r²SCAN+rVV10": -0.65, "optB88-vdW": -0.65, "RPBE": -0.53, "range": "0.12 eV, 20% of their mean size (0.07 eV without RPBE)", "signs": "agree"}, "rates": {"about": "By transition-state theory, at kT/h over the highest in free energy of the top and the two sides, with no tunnelling, diffusion or count of equivalent paths. Where two fragments meet, a constant is per site, and is to be multiplied by both coverages. The adsorbate's atoms vibrate harmonically on a rigid slab, with imaginary modes and those under 50 cm⁻¹ raised to that, which understates the entropy of what is loosely bound.", "°C": [200, 300, 400], "forward": {"rev-vdW-DF2_zero_point_change_to_the_top_eV": -0.06, "rev-vdW-DF2_prefactor_over_the_top_at_300_°C_per_s": "8.4e+12", "log10_rate_constant_per_s": {"rev-vdW-DF2": [7.5, 8.5, 9.2], "r²SCAN+rVV10": [6.8, 7.9, 8.7], "optB88-vdW": [7.8, 8.8, 9.4], "RPBE": [6.8, 7.9, 8.7], "range": [1.0, 0.9, 0.7], "range_without_RPBE": [1.0, 0.9, 0.7]}}, "backward": {"rev-vdW-DF2_zero_point_change_to_the_top_eV": 0.02, "rev-vdW-DF2_prefactor_over_the_top_at_300_°C_per_s": "2.1e+12", "log10_rate_constant_per_s": {"rev-vdW-DF2": [-0.1, 2.0, 3.6], "r²SCAN+rVV10": [-1.7, 0.8, 2.5], "optB88-vdW": [-0.6, 1.7, 3.3], "RPBE": [-0.2, 1.9, 3.5], "range": [1.6, 1.2, 1.1], "range_without_RPBE": [1.6, 1.2, 1.1]}}, "from_the_gas": {"about": "Of an ideal gas that is trapped at every collision, and then either leaves or takes this step, on 15 sites a nm².", "collisions_per_site_and_s_at_10_Pa": [15000.0, 13000.0, 12000.0], "log10_chance_per_collision": {"rev-vdW-DF2": [0.0, 0.0, 0.0], "r²SCAN+rVV10": [0.0, 0.0, 0.0], "optB88-vdW": [0.0, 0.0, 0.0], "RPBE": [-1.6, -2.1, -2.4], "range": [1.6, 2.1, 2.4], "range_without_RPBE": [0.0, 0.0, 0.0]}}}, "in_rev-vdW-DF2": {"apart": {"HCHO*": "C to 1 Al and 2 Co; H to 1 Co; O to 1 Al and 1 Co", "CH2*": "C to 2 Al and 2 Co; H to 1 Co", "O*": "O to 2 Al and 1 Co"}, "along_the_path": {"before": {"eV_against_the_top_on_the_structures_mesh": -0.55, "parting_C1–O4_Å": 1.39, "bonded": "C to 1 Al and 2 Co; H to 1 Co; O to 1 Al and 1 Co"}, "top": {"eV_against_the_top_on_the_structures_mesh": 0.0, "parting_C1–O4_Å": 1.79, "bonded": "C to 1 Al and 2 Co; H to 1 Co; O to 2 Al and 1 Co"}, "after": {"eV_against_the_top_on_the_structures_mesh": -0.82, "parting_C1–O4_Å": 2.72, "bonded": "C to 1 Al and 2 Co; H to 1 Co; O to 2 Al and 1 Co"}}, "at_the_top": {"bonds_to_the_slab_Å": {"C1–Co(s)": [1.92, 1.97], "C1–Al(s)": [2.37], "H2–Co(s)": [1.68], "O4–Al(s)": [1.86, 2.13], "O4–Co(s)": [1.98]}, "own_bonds_Å": {"C1–H2": 1.2, "C1–H3": 1.1}, "bader_charge_e": -1.53, "bader_charges_e": {"C1": -0.41, "H2": 0.01, "H3": 0.1, "O4": -1.24}, "work_function_eV": {"clean": 5.0, "with_it": 4.69}, "d_band_centre_of_the_bonded_atoms_when_clean_eV": -0.72, "largest_move_of_a_slab_atom_Å": 0.18, "wavenumbers_cm-1": "496i 238 309 387 465 521 686 740 976 1458 2034 3022", "structure_Å": "C1 0.00 0.00 1.28; H2 1.01 0.60 1.51; H3 -0.49 -0.05 2.26; O4 0.64 -1.67 1.19; Al(s) -1.56 1.22 -0.03; Co(s) -0.64 -1.06 -0.18; Co(s) 0.92 1.07 -0.10; Al(s) 2.00 -1.30 -0.02; Al(s) 0.20 -3.44 0.08"}}, "notes": ["No barrier was sought between the gas and its adsorbed state."], "run_times": ["a search for a fragment's poses with the learned potential PET-MAD (68 atoms): 158 s on 16 vCPUs (AMD EPYC).", "a search for a step's saddles with the learned potential PET-MAD (68 atoms): 953 s on 16 vCPUs (AMD EPYC).", "rev-vdW-DF2 search for a saddle and its ends in our DFT code, with the learned potential PET-MAD choosing the steps, 2 runs (68 atoms): 283 to 450 s each on 16 vCPUs (AMD EPYC).", "rev-vdW-DF2 relaxation of a slab in our DFT code (64 atoms): 17 s on 16 vCPUs (AMD EPYC).", "rev-vdW-DF2 single point on a slab in our DFT code, with a search for lower electronic states, 3 runs (64 to 68 atoms): 11 to 555 s each on 16 vCPUs (AMD EPYC).", "r²SCAN+rVV10 single point on a slab in our DFT code, with a search for lower electronic states, 2 runs (64 to 68 atoms): 62 to 144 s each on 16 vCPUs (AMD EPYC).", "optB88-vdW single point on a slab in our DFT code, with a search for lower electronic states, 2 runs (64 to 68 atoms): 23 to 41 s each on 16 vCPUs (AMD EPYC).", "RPBE single point on a slab in our DFT code, with a search for lower electronic states, 2 runs (64 to 68 atoms): 15 to 30 s each on 16 vCPUs (AMD EPYC).", "searches for saddles and their ends with a learned potential, and not DFT (68 atoms): 16 s on one shared H100.", "rev-vdW-DF2 force constants of an adsorbate by finite differences in our DFT code (68 atoms): 341 s on 16 vCPUs (AMD EPYC)."]}